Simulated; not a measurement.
{"formula": "BaY2NiO5", "space_group": "Immm", "property": "Bader charges", "method": {"name": "r²SCAN+U (U = 2.4 eV on Ni), with Bader's analysis of the density", "program": "our DFT code", "known_error": "In our tests on over 100 crystals, our DFT code's and VASP's mean charges of an element differed by 0.01 e in the median, and by about 0.3 e at most, in perchlorates, where our DFT code's match a calculation with all the electrons."}, "notes": ["Sites are numbered by element in the order of the structure's list, and are given only where an element's atoms differ by 0.05 e or more.", "A Bader charge is not an oxidation state: in a salt it's usually smaller, and in an alloy it also counts how the atoms share the space.", "Our own script averages the atoms' charges, and gives any maximum of the density on a bond between two like atoms of a non-metal or metalloid to those atoms.", "The remaining notes are on the crystal's structure and ground state.", "A real form can lie above another if it is made at high pressure or temperature. DFT can also misrank two forms, as r²SCAN puts rutile above anatase, and hcp Co above bcc.", "In our tests on oxides of divalent Mn or Ni, the gap in r²SCAN with a U was mostly too narrow, by up to 1.8 eV.", "r²SCAN+U can choose the wrong magnetic order, or give one to a crystal that really has none."], "caution": "The crystal's structure or ground state is in some doubt; see the notes after the results.", "structure": {"cell": {"a": 3.772, "b": 5.761, "c": 11.347}, "sites": [["Ba", "2a", 0, 0, 0], ["Y", "4j", 0.5, 0, 0.297], ["Ni", "2c", 0.5, 0.5, 0], ["O", "2d", 0.5, 0, 0.5], ["O", "8l", 0, 0.2404, 0.3507]], "relaxed_in": "r²SCAN+U (U = 2.4 eV on Ni)", "starting_structure": "a measured one from the Crystallography Open Database"}, "values": {"mean_charges_e": {"Ba": 1.55, "Y": 2.18, "Ni": 1.25, "O": -1.43}, "charges_of_unlike_sites_e": {"O1": -1.38, "O2": -1.44}, "mean_basin_volumes_Å3": {"Ba": 23.1, "Y": 12.4, "Ni": 8.5, "O": 13.4}}, "ground_state": {"method": "r²SCAN+U", "program": "our DFT code", "energy_above_hull_meV_per_atom": 9, "magnetic_order": "antiferromagnetic"}, "notes_on_the_results": {"notes": ["The remaining notes are on the crystal's structure and ground state.", "The crystal lies 9 meV per atom above another structure of this formula, one built by analogy with a form of BaY₂CoO₅, in space group Pnma."]}, "run_times": {"this_property": ["Our DFT code, r²SCAN+U single point with Bader charges (18 atoms, 200 k-points, spin-polarised): 20 s on 16 vCPUs (AMD EPYC)."]}}